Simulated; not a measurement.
{"formula": "Ba3MgTaNbO9", "space_group": "P3m1", "property": "phonon spectrum", "method": {"name": "harmonic phonons by finite displacements in r²SCAN", "program": "The DFT code for the forces and phonopy 4.13 for the interpolation, with our own scripts for the force constants and sums", "known_error": "In our tests of r²SCAN on insulators without moments, the highest optical frequency at Γ, without any longitudinal shift, was typically 1.3% from the measured one (91 crystals) and the entropy at 298 K 1.2% (62), with nine in ten within about 6 and 4%, but one soft polar mode was 30% too low."}, "notes": ["The force constants are from frozen waves at 4 distinct wavevectors, on a superlattice that is at least 11 Å across.", "The LO–TO splitting is from Born charges and ε∞ found by perturbation theory with r²SCAN.", "The optical frequencies at Γ are without the shift of the longitudinal modes.", "The sums over the modes are given whether or not the crystal survives to each temperature, and leave out anharmonicity and thermal expansion.", "An instability between the calculated wavevectors could be missed, as could a weak one to a uniform strain.", "The Debye temperature is that of a Debye spectrum with the same mean frequency, and can lie far from the usual one, which rests on the sound waves.", "The dispersion's lines are in the reciprocal axes of the conventional cell, and run from Γ up to the wave that doubles the primitive cell. A point with * is interpolated, which is least sure for the lowest branches, and can make a real mode imaginary. At ζ = 0 the longitudinal modes have their shift for that direction.", "The values leave out spin–orbit coupling.", "The remaining notes are on the crystal's structure and ground state.", "In a wide-gap oxide of Ti, V, Nb, Ta, Mo or W, the gap in r²SCAN is typically 0 to 15% below the measured edge of absorption, by our tests."], "structure": {"cell": {"a": 5.783, "c": 7.101}, "sites": [["Ba", "1a", 0, 0, 0], ["Ba", "1b", "1/3", "2/3", 0.3362], ["Ba", "1c", "2/3", "1/3", 0.667], ["Mg", "1a", 0, 0, 0.5028], ["Ta", "1b", "1/3", "2/3", 0.8237], ["Nb", "1c", "2/3", "1/3", 0.1797], ["O", "3d", 0.1718, 0.8282, 0.6748], ["O", "3d", 0.4993, 0.5007, 0.9996], ["O", "3d", 0.8282, 0.1718, 0.3249]], "relaxed_in": "r²SCAN", "starting_structure": "a calculated one from the Materials Project"}, "values": {"has_imaginary_modes": false, "highest_frequency_cm-1": 810, "optical_frequencies_at_gamma_cm-1": [100, 100, 100, 103, 112, 112, 135, 135, 136, 166, 166, 168, 171, 171, 181, 205, 205, 234, 261, 262, 262, 278, 279, 279, 313, 313, 321, 382, 382, 407, 407, 429, 435, 498, 498, 566, 568, 568, 620, 620, 784, 802], "highest_longitudinal_frequency_at_gamma_cm-1": 803, "frequencies_at_zone_boundary_cm-1": {"A": [60, 60, 79, 79, 98, 118, 119, 119, 125, 127, 127, 130, 139, 142, 142, 170, 170, 204, 206, 206, 221, 250, 288, 288, 300, 300, 315, 315, 324, 349, 349, 414, 415, 415, 429, 474, 490, 490, 572, 572, 621, 621, 699, 771, 810], "M": [81, 82, 86, 93, 95, 97, 98, 101, 119, 140, 149, 154, 161, 177, 184, 205, 215, 220, 221, 237, 248, 270, 271, 298, 299, 313, 328, 343, 346, 354, 369, 374, 380, 434, 453, 456, 480, 511, 516, 580, 616, 632, 736, 771, 786], "L": [86, 90, 92, 93, 97, 99, 99, 105, 136, 137, 141, 159, 172, 177, 189, 206, 211, 212, 221, 232, 263, 266, 278, 285, 294, 315, 317, 326, 335, 346, 368, 377, 390, 438, 444, 449, 486, 488, 546, 570, 620, 643, 720, 771, 789]}, "dispersion_cm-1": {"(ζ, 0, 0)": {"ζ = 0": [0, 0, 0, 100, 101, 101, 103, 112, 112, 135, 136, 145, 166, 167, 168, 171, 173, 181, 205, 234, 258, 261, 262, 276, 278, 279, 307, 313, 321, 381, 382, 406, 407, 429, 435, 446, 498, 542, 566, 568, 570, 620, 715, 784, 802], "ζ = 1/4*": [53, 53, 91, 94, 98, 99, 104, 108, 109, 138, 140, 146, 159, 175, 182, 188, 198, 208, 219, 224, 253, 254, 277, 278, 292, 297, 309, 317, 334, 371, 377, 394, 398, 432, 441, 454, 489, 526, 531, 572, 609, 620, 725, 779, 794], "ζ = 1/2": [81, 82, 86, 93, 95, 97, 98, 101, 119, 140, 149, 154, 161, 177, 184, 205, 215, 220, 221, 237, 248, 270, 271, 298, 299, 313, 328, 343, 346, 354, 369, 374, 380, 434, 453, 456, 480, 511, 516, 580, 616, 632, 736, 771, 786]}, "(ζ, ζ, 0)": {"ζ = 0": [0, 0, 0, 100, 101, 101, 103, 112, 112, 135, 136, 145, 166, 167, 168, 171, 173, 181, 205, 234, 258, 261, 262, 276, 278, 279, 307, 313, 321, 381, 382, 406, 407, 429, 435, 446, 498, 542, 566, 568, 570, 620, 715, 784, 802], "ζ = 1/3*": [84, 86, 86, 90, 95, 95, 100, 105, 109, 147, 151, 153, 181, 182, 188, 196, 208, 213, 241, 260, 261, 274, 275, 277, 305, 327, 331, 339, 351, 355, 359, 363, 370, 447, 452, 454, 477, 509, 512, 593, 594, 637, 745, 770, 782], "ζ = 1/2": [81, 82, 86, 93, 95, 97, 98, 101, 119, 140, 149, 154, 161, 177, 184, 205, 215, 220, 221, 237, 248, 270, 271, 298, 299, 313, 328, 343, 346, 354, 369, 374, 380, 434, 453, 456, 480, 511, 516, 580, 616, 632, 736, 771, 786]}, "(0, 0, ζ)": {"ζ = 0": [0, 0, 0, 101, 101, 101, 103, 112, 112, 135, 135, 156, 166, 166, 168, 171, 171, 181, 205, 205, 240, 261, 262, 262, 279, 279, 313, 313, 320, 382, 382, 407, 407, 422, 433, 462, 498, 498, 568, 568, 620, 620, 693, 785, 803], "ζ = 1/4*": [38, 38, 71, 91, 91, 101, 113, 117, 117, 137, 137, 143, 146, 146, 151, 173, 173, 205, 205, 206, 224, 257, 275, 275, 287, 287, 314, 314, 322, 367, 367, 412, 412, 418, 430, 469, 494, 494, 570, 570, 621, 621, 696, 778, 807], "ζ = 1/2": [60, 60, 79, 79, 98, 118, 119, 119, 125, 127, 127, 130, 139, 142, 142, 170, 170, 204, 206, 206, 221, 250, 288, 288, 300, 300, 315, 315, 324, 349, 349, 414, 415, 415, 429, 474, 490, 490, 572, 572, 621, 621, 699, 771, 810]}}, "density_of_states": {"bin_width_cm-1": 50, "percent_of_modes": [0, 12, 13, 10, 9, 10, 10, 7, 6, 5, 3, 3, 4, 0, 2, 4, 0]}, "mean_frequency_cm-1": 311, "mean_frequency_by_element_cm-1": {"Ba": 110, "Mg": 304, "Ta": 181, "Nb": 257, "O": 399}, "debye_temperature_of_the_mean_frequency_K": 597, "widest_gap_cm-1": 50, "branch_groups": [{"branches": 42, "range_cm-1": [0, 643], "kinetic_energy_percent": {"O": 57, "Ba": 21}}, {"branches": 1, "range_cm-1": [693, 745], "kinetic_energy_percent": {"O": 92}}, {"branches": 2, "range_cm-1": [768, 810], "kinetic_energy_percent": {"O": 98}}], "zero_point_energy_meV_per_atom": 57.8, "vibrational_free_energy_meV_per_atom": {"50 K": 58, "100 K": 56, "200 K": 44, "298 K": 25, "600 K": -73, "1000 K": -259}, "vibrational_entropy_J_per_K_mol_atoms": {"50 K": 1.7, "100 K": 6.2, "200 K": 15.4, "298 K": 22.8, "600 K": 38.2, "1000 K": 50.5}, "isochoric_heat_capacity_J_per_K_mol_atoms": {"50 K": 3.9, "100 K": 9.6, "200 K": 16.8, "298 K": 20.2, "600 K": 23.5, "1000 K": 24.4}, "isochoric_specific_heat_at_298_K_J_per_g_K": 0.354, "mean_on_site_force_constant_N_per_m": {"Ba": 115, "Mg": 140, "Ta": 500, "Nb": 481, "O": 182}, "rms_displacement_along_one_axis_at_298_K_Å": {"Ba": 0.076, "Mg": 0.071, "Ta": 0.053, "Nb": 0.056, "O": 0.082}, "rms_displacement_along_one_axis_at_0_K_Å": {"Ba": 0.035, "Mg": 0.05, "Ta": 0.026, "Nb": 0.031, "O": 0.058}, "rms_displacement_by_axis_at_298_K_Å": {"Ba": {"c": 0.075, "perpendicular to c": 0.076}, "Mg": {"c": 0.072, "perpendicular to c": 0.071}, "Ta": {"c": 0.052, "perpendicular to c": 0.054}, "Nb": {"c": 0.053, "perpendicular to c": 0.057}, "O": {"c": 0.082, "perpendicular to c": 0.082}}}, "ground_state": {"method": "r²SCAN", "program": "dft", "energy_above_hull_meV_per_atom": 0, "magnetic_order": "none"}, "notes_on_the_results": {"notes": ["The zone's boundary is listed only where a wave doubles the cell. The softest mode there has 56% of its kinetic energy on Ba and 25% on Ta, and moves the atoms mostly perpendicular to c. Ba moves furthest."]}, "run_times": {"this_property": ["r²SCAN single point, 25 runs (15 atoms, 4×4×4 k-mesh): 16 to 28 s each on 4 vCPUs (AMD EPYC), summing to 9.3 min.", "r²SCAN single point, 66 runs (30 atoms, 32 k-points): 13 to 27 s each on 16 vCPUs, summing to 18 min.", "r²SCAN DFPT permittivity and Born charges with their ground state (15 atoms, 4×4×4 k-mesh, further k-points of its own for the field's response): 16 s on 16 vCPUs (AMD EPYC).", "phonopy, phonon spectrum and thermal properties from given force constants (15 atoms): 3 s on 4 vCPUs (AMD EPYC).", "phonopy, phonon density of states from given force constants (15 atoms): 2 s on 4 vCPUs (AMD EPYC).", "phonopy, phonon dispersion from given force constants (15 atoms): 2 s on 4 vCPUs (AMD EPYC).", "Together these used 5.5 vCPU-hours."]}}